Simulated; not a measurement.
{"formula": "Cs2Bi2SnS6", "space_group": "C2/m", "property": "Mössbauer parameters", "of": {"nucleus": "119Sn"}, "method": {"name": "r²SCAN+rVV10", "program": "dft", "known_error": "In our tests its isomer shifts missed 27 measured ones by 0.12 mm/s on average, and its splittings were typically a quarter off, and too large for tin(II)."}, "notes": ["The parameters are for atoms at rest. Velocities are for the γ ray of 23.87 keV. The splitting has the sign of eQVzz, for the excited level's tabulated quadrupole moment Q of −132 mb (Stone, IAEA, INDC(NDS)-0833, 2021).", "The isomer shift is against CaSnO₃ or SnO₂, from the density at the nucleus by a straight line that is fitted to the measured shifts of 27 sites. How well it ranks similar crystals hasn't been tested.", "Spin–orbit coupling is left out, which can move the gradients at and beside Bi and Sn. In our tests it moved some heavy elements' by next to nothing, and Bi's in Bi₂Se₃ by over half.", "The remaining notes are on the crystal's structure and ground state.", "Without spin–orbit coupling, the gap in r²SCAN+rVV10 of a compound of Pb, Bi or Po can be far wider than the real one, as it is in PbTe and Bi₂Te₃.", "With spin–orbit coupling a gap in r²SCAN+rVV10 is usually too narrow, so it needn't be nearer the real one than the gap without."], "structure": {"cell": {"a": 6.925, "b": 11.907, "c": 8.588, "beta": 107.04}, "sites": [["Cs", "4g", 0, 0.1744, 0], ["Bi", "4h", 0, 0.3322, 0.5], ["Sn", "2c", 0, 0, 0.5], ["S", "4i", 0.2378, 0, 0.3189], ["S", "8j", 0.2212, 0.1529, 0.6839]], "relaxed_in": "r²SCAN+rVV10", "starting_structure": "a calculated one from the Alexandria database"}, "values": {"sites": {"Sn": {"isomer_shift_mm_per_s": 1.06, "quadrupole_splitting_mm_per_s": 0.18, "Vzz_1e21_V_per_m2": -2.15, "asymmetry": 0.28, "Vzz_axis": "towards a neighbouring S"}}}, "ground_state": {"method": "r²SCAN+rVV10", "program": "dft", "energy_above_hull_meV_per_atom": 19, "magnetic_order": "none"}, "notes_on_the_results": {"notes": ["By Löwdin's projections, Sn's valence shell holds 1.16 s and 1.97 p electrons, of which the p orbital along the axis of Vzz holds 0.66 electrons, and the two across it 0.65 each on average. These counts move charge from anions to cations, so they compare only between sites with like neighbours, and to about 0.03 electron. In our tests an imbalance of under 0.2 electron followed the gradient poorly. In a few test crystals an s electron was worth about +3.6 mm/s of shift, and a p electron −0.4."]}, "run_times": {"this_property": ["r²SCAN+rVV10 single point with electric field gradients (11 atoms, 135 k-points): 14 s on 16 vCPUs (Intel Xeon).", "r²SCAN+rVV10 single point (11 atoms, 135 k-points): 14 s on 16 vCPUs (Intel Xeon).", "Together these used 7.5 vCPU-minutes."]}}